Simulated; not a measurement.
{"formula": "La2Pd15Au2", "space_group": "R-3m", "property": "electric field gradients and quadrupole couplings", "method": {"name": "r²SCAN", "program": "our DFT code", "known_error": "These runs use's own PAW data, which differ from the ground state's."}, "notes": ["The gradients are for atoms at rest. Vzz is the tensor's principal value of largest size. A coupling is the size of eQVzz/h, for the isotope's tabulated quadrupole moment Q (Stone, IAEA, INDC(NDS)-0833, 2021). A site's number counts its element's sites in the structure's order.", "Spin–orbit coupling is left out, which can move the gradients at and beside Au. In our tests it moved some heavy elements' by next to nothing, and Bi's in Bi₂Se₃ by over half."], "caution": "Some of these results are doubtful; see the notes after them.", "values": {"sites": {"La": {"Vzz_1e21_V_per_m2": 4.83, "asymmetry": 0.0, "isotope": "139La", "quadrupole_coupling_size_MHz": 24.0, "highest_NQR_line_MHz": 5.15}, "Pd1": {"Vzz_1e21_V_per_m2": 2.54, "asymmetry": 0.95, "isotope": "105Pd", "quadrupole_coupling_size_MHz": 40.6, "highest_NQR_line_MHz": 10.8}, "Pd2": {"Vzz_1e21_V_per_m2": -2.25, "asymmetry": 0.84, "isotope": "105Pd", "quadrupole_coupling_size_MHz": 35.8, "highest_NQR_line_MHz": 9.73}, "Pd3": {"Vzz_1e21_V_per_m2": 4.7, "asymmetry": 0.16, "isotope": "105Pd", "quadrupole_coupling_size_MHz": 74.9, "highest_NQR_line_MHz": 22.4}, "Au": {"Vzz_1e21_V_per_m2": 10.4, "asymmetry": 0.0, "Vzz_axis": "along c (towards a neighbouring Au)", "isotope": "197Au", "quadrupole_coupling_size_MHz": 137, "highest_NQR_line_MHz": 68.5}}}, "structure": {"cell": {"a": 9.161, "c": 13.608}, "sites": [["La", "6c", 0, 0, 0.3397], ["Pd", "9d", 0.5, 0, 0.5], ["Pd", "18f", 0.3038, 0, 0], ["Pd", "18h", 0.1642, 0.8358, 0.4876], ["Au", "6c", 0, 0, 0.101]], "relaxed_in": "r²SCAN", "starting_structure": "a calculated one from the Alexandria database"}, "ground_state": {"method": "r²SCAN", "program": "our DFT code", "energy_above_hull_meV_per_atom": 24, "magnetic_order": "none"}, "notes_on_the_results": {"notes": ["By Löwdin's projections in our DFT code, Au's d orbitals hold 9.72 electrons, and dxy + dx²−y² − (dxz + dyz)/2 − dz² is −0.01, with z along the axis of Vzz. These counts move charge from anions to cations, so they compare only between sites with like neighbours, and to about 0.03 electron. A positive imbalance makes Vzz more positive, but uneven p orbitals, which aren't counted, often outweigh it.", "The gradient at Pd1, Pd2 and Pd3 is what is left of large parts that cancel. In our repeats of gradients over 0.3 × 10²¹ V/m² that passed our other checks, our DFT code's and VASP's sizes differed by over a quarter at 3 of 36 sites of Pd.", "The gradient at Au is less sure than the known error says. Those of linear gold(I) were 11 to 38% too small, and those of square-planar gold(III) up to 1.9 mm/s off, most of all where the measured one is near zero.", "At La, Pd1, Pd2 and Pd3, a coarser mesh of k-points may change the gradient by up to a quarter, or by 0.04 × 10²¹ V/m² where it is small.", "Where the asymmetry is near 1, Vzz's sign and axis say little."]}, "run_times": {"this_property": ["Our DFT code, r²SCAN single point with electric field gradients (19 atoms, 9×9×9 k-mesh): 2.2 min on 4 vCPUs (Intel Xeon).", "Our DFT code, r²SCAN single point with electric field gradients on a coarser k-mesh as a check (19 atoms, 7×7×7 k-mesh): 52 s on 4 vCPUs (Intel Xeon).", "Our DFT code, r²SCAN single point (19 atoms, 7×7×7 k-mesh): 17 s on 16 vCPUs (AMD EPYC).", "Together these used 17 vCPU-minutes."]}}